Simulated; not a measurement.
{"formula": "BiB3O6", "space_group": "C2", "property": "large polarons", "method": {"name": "r²SCAN, by Fröhlich's model and Feynman's solution of it, from the band masses, the Born charges and the vibrations at Γ", "program": "dft", "known_error": "In our tests on six simple semiconductors and halides, the electrons' coupling lay within 20% of the value that follows from measurements in five (listed by Devreese, arXiv:cond-mat/0004497) and was half of it in CuCl (whose measured phonon we took from memory), and holes, edges of d or f bands and compounds of Pb, Bi or Po weren't tested."}, "notes": ["Spin–orbit coupling is left out. Where an edge is made of the levels of Bi, other than s levels, it can change that carrier's mass severalfold, and the other values change with the mass.", "Masses are in electron masses, at the polar phonons' energy from each band edge, and α is the Fröhlich coupling. The model leaves out short-range forces, which can trap a carrier whatever its α.", "Here k is in the reciprocal vectors of the cell that is given.", "The remaining notes are on the crystal's structure and ground state.", "A real form can lie above another if it is made at high pressure or temperature. DFT can also misrank two forms, as r²SCAN puts rutile above anatase, and hcp Co above bcc.", "With spin–orbit coupling a gap in r²SCAN is usually too narrow, so it needn't be nearer the real one than the gap without."], "structure": {"cell": {"a": 7.09, "b": 5.079, "c": 6.546, "beta": 105.24}, "sites": [["Bi", "2a", 0, 0, 0], ["B", "2b", 0, 0.7148, 0.5], ["B", "4c", 0.2485, 0.5587, 0.3051], ["O", "4c", 0.0928, 0.8897, 0.6829], ["O", "4c", 0.1478, 0.5491, 0.4519], ["O", "4c", 0.2084, 0.7034, 0.1227]], "relaxed_in": "r²SCAN", "starting_structure": "a measured one from the Crystallography Open Database"}, "values": {"electron_frohlich_coupling": 2.61, "electron_polaron_binding_meV": 179, "electron_polaron_mass_m_e": 1.5, "hole_frohlich_coupling": 4.82, "hole_polaron_binding_meV": 343, "hole_polaron_mass_m_e": null, "mean_longitudinal_polar_phonon_meV": 66}, "ground_state": {"method": "r²SCAN", "program": "dft", "energy_above_hull_meV_per_atom": 12, "magnetic_order": "none"}, "notes_on_the_results": {"notes": ["ε∞ is 3.31 and ε₀ is 8.56, and 1/ε∞ − 1/ε₀, as a mean over directions, is 0.180. The longitudinal polar modes that screen most lie between 23 and 182 meV. One mean stands for them only roughly.", "Electrons, at the zone-boundary point k = (0, 0, 0.5): the conductivity mass is 0.88, and α uses ⟨√m⟩² = 0.87. Summed over the polar modes, α is 2.61, and with a mean phonon of 66 meV the length √(ħ/2mω) is 8.1 Å. The polaron is bound by 179 meV, and its mass is 1.5.", "Holes, at the zone-boundary point k = (1, 0, −0.5): the conductivity mass is 2.5, and α uses ⟨√m⟩² = 2.9. Summed over the polar modes, α is 4.82, and with a mean phonon of 66 meV the length √(ħ/2mω) is 4.5 Å. The polaron is bound by 343 meV, and its mass is 14. With the band's anisotropy, the coupling adds to the polaron's mass, to first order, as α = 6.21 would in a round band. By direction and band, the masses run from about 1.3 to 19 or more, so one mass stands for them only roughly. The polaron's mass counts as no value, since at so strong a coupling it rises steeply with any error in α, and the carrier may trap itself. Many carriers would lie further from the edge than the band was followed, so the conductivity mass and the polaron's mass are rough.", "Each band within 0.12 eV of an edge is calculated out to 0.4 Å⁻¹ from it, and interpolated smoothly between the calculated directions. The conductivity mass is from the carriers' mean squared speed in those bands, by Boltzmann's weights. Their kT is set to two fifths of the phonons' energy, so that a parabolic band's current would be carried at that energy.", "For the coupling and the range of masses, a band is taken as a parabola in each direction, which understates α and the polaron's mass where it flattens further out. Where it doesn't reach the phonons' energy, the parabola is fitted where it comes nearest to that, and is rough. In the coupling, a split-off band counts by its Boltzmann factor at 300 K, or is left out if it's over 0.04 eV away and flat in some direction. A polaron's mass is the conductivity mass times the factor that Feynman's whole solution gives for the ellipsoid that best fits its band.", "The remaining notes are on the crystal's structure and ground state.", "The crystal lies 12 meV per atom above another structure of this formula, one from the Materials Project in space group Pca2_1.", "Without spin–orbit coupling, a wide gap in r²SCAN of an oxide of Bi is typically within about 10% of the measured edge of absorption."]}, "run_times": {"this_property": ["r²SCAN DFPT Γ-point phonons, permittivity and Born charges with their ground state (10 atoms, 96 k-points, further k-points of its own for the field's response): 63 s on 4 vCPUs (Intel Xeon).", "r²SCAN single point with band energies, 2 runs (10 atoms, 96 k-points, bands at 105 k-points): 17 to 19 s each on 4 vCPUs (Intel Xeon).", "Together these used 6.6 vCPU-minutes."]}}